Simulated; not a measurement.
{"formula": "Ra2AmWO6", "space_group": "Fm-3m", "property": "optical response and colour of a metal", "method": {"name": "r²SCAN+U (U = 3 eV on W)", "program": "dft", "known_error": "In our tests on 21 metals, its reflectance near 633 nm missed the measured one by 4 percentage points in the median, but by 19 to 28 in copper, TiN and AuAl₂, and in an earlier test by 38 in VN."}, "notes": ["The spectrum is that of independent particles, without local fields or spin–orbit coupling. The free electrons' damping isn't calculated, but taken as 0.1 eV. The transitions between bands are smeared by 0.1 eV, and their lifetimes, which would smooth peaks and dips, are left out.", "A reflectance is a flat surface's at normal incidence, and the colour is that of its mirror reflection in daylight. They and ε are means over polarisations. The film is free-standing and has that mean ε, and the sunlight is AM1.5G. The sphere is far smaller than the wavelength, and a value for a range is a mean over photon energy. The dip is the lowest clear local minimum from 390 to 750 nm, and its place is only rough.", "These are the figures of the magnetic order that is given, and can change much with that order. The plasma energy and colour can be far off if the moments are false. Correlation, which makes the electrons of a narrow f band heavier, is left out, so the real plasma energies are probably lower. r²SCAN+U misplaces the f levels of Am, so the transitions from or to them are unreliable.", "The remaining notes are on the crystal's structure and ground state.", "Nearly all the compounds of Am and Ra from which the hull is built are copies of like elements' compounds, so a missing competing phase is likelier than usual.", "A partly filled 5f shell has several states in r²SCAN, and a calculation can end in one that is up to 0.1 eV per atom above the lowest, with another gap and another ranking of the magnetic orders. In our tests against measurement, r²SCAN bound trivalent americium too weakly, by about 0.8 eV for each Am atom, and tetravalent by 0.4. So it can make americium divalent where it really isn't.", "The ground state's moments on americium are the spins alone, without the orbital moments that spin–orbit coupling brings. In trivalent americium, the usual kind, the orbital moment cancels the spin, so americium may really have no moment.", "r²SCAN puts the filled 5f levels of americium too high and the empty ones too low, which can close a gap, and then makes its magnetic order unreliable.", "The magnetic orders were compared without spin–orbit coupling, which is strong on W, and can change which is lowest.", "r²SCAN+U can choose the wrong magnetic order, or give one to a crystal that really has none."], "caution": "Some of these results are doubtful; see the notes after them.", "values": {"unscreened_plasma_energy_of_free_electrons_eV": null, "lowest_plasmon_eV": null, "interband_onset_eV": null, "reflectance_percent": {"450 nm": 10, "550 nm": 5, "633 nm": 1, "650 nm": 0}, "permittivity_at_633_nm": {"ε1": 1.3, "ε2": 0.01}, "dip_in_reflectance": {"wavelength_nm": 650, "reflectance_percent": 0}, "interband_ε2": {"0.5 eV": 23, "0.75 eV": 11, "1 eV": 10, "1.25 eV": 8.6, "1.5 eV": 3.7, "2 eV": 0.0, "3 eV": 0.01, "5 eV": 3.3}, "colour_CIELAB": {"L*": 27, "a*": -6, "b*": -19, "C*": 20}, "sunlight_absorbed_by_an_opaque_piece_percent": 69, "daylight_through_a_10_nm_film_percent": 99, "width_of_hyperbolic_range_eV": null, "absorption_of_a_small_sphere_in_water_um2_per_um3": {"400 to 700 nm": 0.09, "700 to 1350 nm": 25}, "mean_interband_ε2_from_800_to_2500_nm": 11}, "structure": {"cell": {"a": 8.639}, "sites": [["Ra", "8c", 0.25, 0.25, 0.25], ["Am", "4a", 0, 0, 0], ["W", "4b", 0.5, 0.5, 0.5], ["O", "24e", 0.2732, 0, 0]], "relaxed_in": "r²SCAN+U (U = 3 eV on W)", "starting_structure": "a guess, made by putting other elements into another crystal's structure, with its cell estimated from like compounds, by learned potentials and a fit to DFT's volumes"}, "ground_state": {"method": "r²SCAN+U", "program": "dft", "energy_above_hull_meV_per_atom": 2, "magnetic_order": "ferromagnetic", "kind_of_order_is_decided_in_this_method": false}, "notes_on_the_results": {"notes": ["In this method it is a semimetal, whose few free carriers depend on how the Fermi level is smeared. Their plasma energy comes out about 0.7 eV, which is too rough to count as a value, and the plasmon gets none either.", "Up to 8 eV, the mean ε₂ of the transitions between bands has local peaks of 4.1 at 4.9 eV and 5.5 at 5.6 eV. It is already over 1 at 0.3 eV, the lowest energy that is looked at, so no onset is given. But it falls under 1 higher up. Counting only energies below 5 eV, it stays there longest from 1.65 eV, and that stretch ends at 3.82 eV.", "Between 0.5 and 5 eV, a small sphere of it in water absorbs with its most prominent peak at 1.61 eV, where its cross-section for each volume is 80 μm² per μm³ and ε is −2.7 + 1.7i for the polarisation that absorbs most. The sphere's plasmon needs ε₁ near −3.5 and a small ε₂.", "The order of its spins splits polarisations that the structure makes alike, so its contrast between polarisations and any hyperbolic range may owe something to that order, and aren't given as values.", "The remaining notes are on the crystal's structure and ground state.", "The crystal's relaxation began in space group I4/m with 10 atoms in the primitive cell, and ended within 0.03 Å of the higher symmetry of space group Fm-3m.", "The lowest calculated mixture of competing phases rests on the fitted energy of W, with which that metal's compounds are usually off by 0.1 eV for each of its atoms, and seldom by over 0.3. Alloys and other metal-rich compounds of W are left out in r²SCAN+U, and one of them might lower the mixture.", "The magnetic order is undecided, since the lowest states are too close to rank with confidence.", "The crystal comes out as a metal with its U, which suits insulators: a U favours moments, and an order of charges or orbitals that would open a gap can be missed."]}, "run_times": {"this_property": ["r²SCAN+U single point with independent-particle optics (10 atoms, 8×8×8 k-mesh, 76 empty bands, k·p interpolation between the k-points, spin-polarised): 23 min on 16 vCPUs (Intel Xeon)."]}}